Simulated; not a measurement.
{"formula": "LiEu2H4", "space_group": "I4/mmm", "property": "magnetic ground state among collinear orders", "method": {"name": "r²SCAN", "program": "dft", "known_error": "On compounds whose moments are Eu's in our tests, it told rightly whether a magnet has a net moment or is an antiferromagnet in 40 of 65, gave a net moment to 25 of the 51 antiferromagnets, and gave moments to all 6 that have no magnetic order. Its competing phases and elements may have used any of our builds. Put on one zero, their energies agreed within 0.13 meV per atom in nine of ten, but about one magnetic run in fifty ended in another state."}, "notes": ["The moments are spins alone, and a site's is that within a sphere whose radius is about 0.4 of its atom's shortest bond.", "The polarisation is averaged over about 0.1 eV.", "Eu's filled 4f levels lie too high, and can add states of one spin at the Fermi level, so the polarisation may be far too large.", "r²SCAN puts Eu's filled 4f levels too high, which narrows the gap of a compound of divalent Eu or closes it, and its volume can be 5% too small.", "r²SCAN can choose the wrong magnetic order in a metal."], "caution": "Some of these results are doubtful; see the notes after them.", "structure": {"cell": {"a": 3.735, "c": 12.598}, "sites": [["Li", "2a", 0, 0, 0], ["Eu", "4e", 0, 0, 0.3553], ["H", "4c", 0, 0.5, 0], ["H", "4e", 0, 0, 0.1623]], "relaxed_in": "r²SCAN", "starting_structure": "a calculated one from the Alexandria database"}, "values": {"magnetic_order": "ferromagnetic", "kind_of_order_is_decided_in_this_method": true, "net_moment_μB_per_formula_unit": 15.0, "magnetisation_T": 1.99, "site_moments_μB": {"Eu": 6.72}, "spin_polarisation_at_fermi_level_percent": 100, "whole_band_gap_of_the_insulating_spin_eV": 3.33, "list_of_orders": [{"order": "parallel spins", "energy_meV_per_magnetic_atom": 0}, {"order": "spins opposed in all of the Eu–Eu pairs at 3.64 Å, none at 3.74 Å and all at 5.22 Å", "energy_meV_per_magnetic_atom": 25}, {"order": "spins opposed in none of the Eu–Eu pairs at 3.64 Å, 3/8 at 3.74 Å and half at 5.22 Å", "energy_meV_per_magnetic_atom": 116}, {"order": "spins opposed in none of the Eu–Eu pairs at 3.64 Å, half at 3.74 Å and half at 5.22 Å", "energy_meV_per_magnetic_atom": 135}]}, "ground_state": {"method": "r²SCAN", "program": "dft", "energy_above_hull_meV_per_atom": 24}, "notes_on_the_results": {"notes": ["By their coarse meshes of k-points, the list's energies can be several meV off.", "This is the lowest state found from nine collinear starts. The list's distances and energies, per Eu, are from rougher runs with fewer k-points, on the structure relaxed from parallel spins. With the full k-points, and relaxed only where that promised a gain, the best other state lies 26 meV per Eu higher. The list leaves out further states, from +160 up.", "It is a half-metal, with its gap in the minority spin."]}}